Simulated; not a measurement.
{"property": "hyperfine couplings of a paramagnetic defect, as ESR and ENDOR would see them", "host": "α-quartz SiO₂", "formula": "SiO2", "defect": "B on a site of Si next to an interstitial K", "symbol": "B_Si–K_i", "charge": 1, "spin_S": "1/2", "method": "Every coupling is calculated by DFT, and not measured, in the plane-wave PAW program VASP 6.6.1 (a patched build), with the tensors as in Szász, Hornos, Marsman and Gali (Phys. Rev. B 88, 075202). Each is under its method's name: the screened hybrid HSE06; DD-PBE0, an unscreened hybrid with a share of 1/ε∞ = 0.417 of exact exchange (with ε∞ from r²SCAN in our DFT code); the meta-GGA r²SCAN; or the GGA PBEsol. With less exact exchange a trapped carrier tends to spread further. The cell has 144 sites, on r²SCAN's lattice from our DFT code, with the Γ point alone, a cutoff of 400 eV and the PAW files B, K_sv, O and Si_GW. The starting structure and the spin came from an earlier search over sites, shapes and spins, in r²SCAN and HSE06 in our DFT code. HSE06 relaxed it at that spin, aiming at forces under 0.05 eV/Å. Each method was then made self-consistent at that one structure and spin, from HSE06's orbitals. The contact term includes VASP's perturbative term for the core's polarisation at B and O, which VASP finds with a GGA's potential in every method. It leaves out the frozen core's polarisation at K and Si. The calculation is scalar-relativistic, with no spin–orbit coupling, and so has no g shift and no orbital term. It has no vibrations either. Nuclear spins, moments and abundances are from EasySpin's table, after Stone (IAEA INDC(NDS)-0658 and 0650).", "lab_check": "For nuclei other than transition-metal guests' own, the method passed its check against 73 measured couplings of 45 centres: HSE06's median error in a coupling's size was 7%, with 65 within 30%. DD-PBE0's was 7%, r²SCAN's 10% and PBEsol's 19%. HSE06's median error in 16 measured quadrupole couplings' sizes was 8%, and 58 of 71 centres had the point group of their source's model. Signs weren't checked, and many of the measured values were read from abstracts or from others' tables. Another 8 measured centres have no finished calculation.", "known_error": "In tests in HSE06 on a few centres, the largest coupling of the atom with the most spin changed by up to 7% in a cell twice as large (5 centres, in SiC, AlN, Si₃N₄ and HfO₂), by up to 3% with a higher cutoff and finer grids (9 centres), and by under 1% when relaxed further (10). In the first two of those tests, weaker couplings changed by up to 11% and 6%. All of those were at the Γ point. For five more centres in smaller cells of InGaZnO₄, In₂O₃ and ZnO, three of them at a mean-value point, the higher cutoff and finer grids changed none by over 4%. In narrower gaps the spin reaches further, and the errors are larger: for Se⁺ in Si, in PBEsol, 512 sites on a mesh changed the nearest Si's coupling by about 20%, and a weaker one by over a factor of two. Each PAW file was tested on a few small radicals or free ions, against all-electron X2C in PySCF in the same functional, with the coupling's operator by our own code. Each isotope below has VASP's error in a for the worst test with s-like spin, and for the worst with pure p or d spin, whose a comes from polarisation alone, where there was such a test. Those errors are percentages of the all-electron HSE06 value, and a positive one lies on the side away from zero. With p or d spin, much of r²SCAN's and PBEsol's difference from HSE06 in a is this error in the core's treatment, so b and the atoms' spins compare the functionals more fairly. The field gradients weren't tested in that way. Quadrupole couplings of B, Zn, Ga, Ge and In may be somewhat off. Searching 61 defects again, with three times the random moves, found a lower state at 7 of their 183 stable charges (4%).", "definitions": "Couplings are for H = S·A·I, with the state's whole spin S, and include the sign of the isotope's magnetic moment. The isotropic part a is the contact term. The axial part b is half of the dipolar principal value of largest size, so an axial tensor has a + 2b along its axis and a − b across it. At g = 2, 28.0 MHz splits a line by 1 mT. Vzz is the electric field gradient's principal value of largest size, and η is |Vxx − Vyy|/|Vzz|. In the methods other than HSE06, b and Vzz are from the principal values whose axes lie nearest to HSE06's. An atom's spin is the net spin, in electrons, of all the space that is nearer to it than to any other atom, so a vacancy's is shared among its neighbours. The parts by angular momentum are those within its PAW sphere, which misses much of a diffuse orbital and can take in some of a neighbour's. Places are in Å from the defect's middle. They and the axes are in the Cartesian frame of the primitive cell below. A small v is a vacancy.", "structure_in_HSE06": {"in_words": "One B lies between the sites, with 3 O at 1.35 to 1.38 Å. One K lies between the sites, with 7 O at 2.44 to 2.93 Å, 1 B at 2.84 Å and 2 Si at 3.00 to 3.04 Å. A 4-fold site of Si is empty, 1.01 Å from the B and 2.20 Å from the K. Those two atoms are 2.84 Å apart.", "atoms_as_element_x_y_z_spin": ["B -0.90 0.82 -0.03 0.00", "K 0.92 -1.32 0.43 0.00", "O -1.27 1.26 -1.25 0.00", "O 0.04 1.46 0.71 0.01", "O -1.37 -0.38 0.45 0.00", "O 1.42 0.17 -1.45 0.91", "O -2.81 -0.58 2.56 0.00"]}, "spin_on_all_atoms_by_element": {"HSE06": {"B": 0.0, "K": 0.0, "O": 1.01, "Si": -0.01}, "DD-PBE0": {"B": 0.0, "K": 0.0, "O": 1.01, "Si": 0.0}, "r²SCAN": {"B": 0.0, "K": 0.0, "O": 1.01, "Si": -0.01}, "PBEsol": {"B": 0.0, "K": 0.0, "O": 1.01, "Si": -0.01}}, "isotopes": {"³⁹K": {"I": "3/2", "γ/2π_MHz/T": 1.989, "Q_barn": 0.0585, "natural_abundance_percent": 93.2581, "tests_on_radicals": {"with s-like spin": {"all_electron_a_in_HSE06_MHz": 217, "VASP's_error_percent": {"HSE06": -9, "r²SCAN": -9, "PBEsol": -7}}}}, "¹¹B": {"I": "3/2", "γ/2π_MHz/T": 13.663, "Q_barn": 0.04059, "natural_abundance_percent": 80.1, "tests_on_radicals": {"with s-like spin": {"all_electron_a_in_HSE06_MHz": 375, "VASP's_error_percent": {"HSE06": 1, "r²SCAN": 2, "PBEsol": 4}}, "with pure p spin": {"all_electron_a_in_HSE06_MHz": -22.0, "VASP's_error_percent": {"HSE06": 99, "r²SCAN": -81, "PBEsol": 5}}, "VASP's_error_in_b_in_HSE06_percent": 2}}, "¹⁷O": {"I": "5/2", "γ/2π_MHz/T": -5.774, "Q_barn": -0.0256, "natural_abundance_percent": 0.038, "tests_on_radicals": {"with s-like spin": {"all_electron_a_in_HSE06_MHz": -275, "VASP's_error_percent": {"HSE06": 3, "r²SCAN": 15, "PBEsol": 6}}, "with pure p spin": {"all_electron_a_in_HSE06_MHz": -58.8, "VASP's_error_percent": {"HSE06": 5, "r²SCAN": 69, "PBEsol": 19}}, "VASP's_error_in_b_in_HSE06_percent": 2}}, "²⁹Si": {"I": "1/2", "γ/2π_MHz/T": -8.465, "natural_abundance_percent": 4.6832, "tests_on_radicals": {"with s-like spin": {"all_electron_a_in_HSE06_MHz": -416, "VASP's_error_percent": {"HSE06": 1, "r²SCAN": -5, "PBEsol": 2}}, "with pure p spin": {"all_electron_a_in_HSE06_MHz": -145, "VASP's_error_percent": {"HSE06": 3, "r²SCAN": -15, "PBEsol": 8}}, "VASP's_error_in_b_in_HSE06_percent": -1}}}, "about_the_shells": "No symmetry was imposed on the runs. The approximate point group has those of the crystal's operations that keep the nearby atoms within 0.07 Å (0.2 Å in a flexible network, if its bonds match), and the main spins and their couplings within 15%, in HSE06 or on a mesh if one was run. Spins and tensors are averaged over it, since the supercell and its k-point often have less symmetry than the defect. Where they split like nuclei by more than that, the group found is too low. A shell is the nuclei of one element that lie about as far from the defect's middle and whose principal values match within about 5% of the largest, by symmetry or by chance. Its values are their mean, and its place, neighbours and axis are those of one of them. Only the defect's own atoms, those with the most spin and the most strongly coupled are given, and none that lies nearly as close to the defect's image in the next cell. The values are for one frozen structure, whose spin can be gathered on fewer atoms than ESR finds. A real centre that hops or tunnels between like distortions shows their average, and one on another of the host's sites may differ.", "approximate_point_group": "C1", "shells": [{"nucleus": "³⁹K", "count": 1, "role": "the defect's own", "place_Å": "0.92 -1.32 0.43", "from_the_nearest_atom_with_the_most_spin_Å": 2.44, "neighbours": "7 O at 2.44 to 2.93 Å", "spin_on_each_atom": {"HSE06": -0.001, "DD-PBE0": -0.001, "r²SCAN": -0.002, "PBEsol": -0.001}, "spin_in_its_sphere_in_HSE06": {"d": -0.001}, "isotropic_a_MHz": {"HSE06": -1.59, "DD-PBE0": -1.71, "r²SCAN": -2.04, "PBEsol": -1.44}, "axial_b_MHz": {"HSE06": 0.1, "DD-PBE0": 0.1, "r²SCAN": 0.12, "PBEsol": 0.11}, "principal_values_in_HSE06_MHz": [-1.78, -1.61, -1.4], "quadrupole_coupling_eQVzz/h_MHz": {"HSE06": 3.74, "DD-PBE0": 3.72, "r²SCAN": 3.83, "PBEsol": 3.67}, "η_in_HSE06": 0.3}, {"nucleus": "¹¹B", "count": 1, "role": "the defect's own", "place_Å": "-0.90 0.82 -0.03", "from_the_nearest_atom_with_the_most_spin_Å": 2.79, "neighbours": "3 O at 1.35 to 1.38 Å", "spin_on_each_atom": {"HSE06": -0.001, "DD-PBE0": -0.001, "r²SCAN": 0.0, "PBEsol": 0.0}, "isotropic_a_MHz": {"HSE06": -0.32, "DD-PBE0": -0.27, "r²SCAN": -0.46, "PBEsol": -0.56}, "core's_part_of_a_in_HSE06_MHz": 0.02, "axial_b_MHz": {"HSE06": 1.01, "DD-PBE0": 1.04, "r²SCAN": 0.98, "PBEsol": 0.89}, "principal_values_in_HSE06_MHz": [1.71, -1.47, -1.19], "axis_of_b_in_HSE06": "0.87 -0.16 -0.47", "quadrupole_coupling_eQVzz/h_MHz": {"HSE06": 3.28, "DD-PBE0": 3.44, "r²SCAN": 3.28, "PBEsol": 2.96}, "η_in_HSE06": 0.26}, {"nucleus": "¹⁷O", "count": 1, "role": "the one with the most spin in HSE06", "place_Å": "1.42 0.17 -1.45", "neighbours": "1 Si at 1.65 Å and 1 K at 2.44 Å", "spin_on_each_atom": {"HSE06": 0.907, "DD-PBE0": 0.938, "r²SCAN": 0.868, "PBEsol": 0.774}, "spin_in_its_sphere_in_HSE06": {"s": 0.012, "p": 0.709}, "isotropic_a_MHz": {"HSE06": -39.9, "DD-PBE0": -50.3, "r²SCAN": -92.5, "PBEsol": -21.7}, "core's_part_of_a_in_HSE06_MHz": 111, "axial_b_MHz": {"HSE06": -133, "DD-PBE0": -137, "r²SCAN": -129, "PBEsol": -113}, "principal_values_in_HSE06_MHz": [-306, 94.1, 92.4], "axis_of_b_in_HSE06": "-0.13 0.83 0.55", "quadrupole_coupling_eQVzz/h_MHz": {"HSE06": -15.6, "DD-PBE0": -16.1, "r²SCAN": -14.9, "PBEsol": -12.9}, "η_in_HSE06": 0.44}, {"nucleus": "²⁹Si", "count": 1, "place_Å": "2.59 0.85 -2.39", "from_the_nearest_atom_with_the_most_spin_Å": 1.65, "neighbours": "4 O at 1.59 to 1.65 Å", "spin_on_each_atom": {"HSE06": -0.006, "DD-PBE0": -0.004, "r²SCAN": -0.01, "PBEsol": -0.008}, "spin_in_its_sphere_in_HSE06": {"s": -0.004, "p": -0.009, "d": 0.001}, "isotropic_a_MHz": {"HSE06": 35.4, "DD-PBE0": 36.9, "r²SCAN": 37.6, "PBEsol": 35.8}, "axial_b_MHz": {"HSE06": -0.89, "DD-PBE0": -0.77, "r²SCAN": -0.7, "PBEsol": -0.79}, "principal_values_in_HSE06_MHz": [36.5, 36.2, 33.7], "axis_of_b_in_HSE06": "0.72 0.45 -0.53"}, {"nucleus": "¹⁷O", "count": 1, "place_Å": "2.66 -0.24 -3.56", "from_the_nearest_atom_with_the_most_spin_Å": 2.48, "neighbours": "2 Si at 1.60 to 1.62 Å", "spin_on_each_atom": {"HSE06": 0.058, "DD-PBE0": 0.041, "r²SCAN": 0.076, "PBEsol": 0.107}, "spin_in_its_sphere_in_HSE06": {"s": 0.002, "p": 0.053}, "isotropic_a_MHz": {"HSE06": -13.9, "DD-PBE0": -15.2, "r²SCAN": -17.0, "PBEsol": -9.3}, "core's_part_of_a_in_HSE06_MHz": 8.77, "axial_b_MHz": {"HSE06": -11.0, "DD-PBE0": -8.2, "r²SCAN": -14.2, "PBEsol": -18.3}, "principal_values_in_HSE06_MHz": [-35.9, -2.99, -2.83], "axis_of_b_in_HSE06": "-0.57 -0.31 0.76", "quadrupole_coupling_eQVzz/h_MHz": {"HSE06": -4.95, "DD-PBE0": -5.19, "r²SCAN": -4.53, "PBEsol": -4.22}, "η_in_HSE06": 0.09}, {"nucleus": "¹⁷O", "count": 1, "place_Å": "2.03 2.27 -2.86", "from_the_nearest_atom_with_the_most_spin_Å": 2.6, "neighbours": "2 Si at 1.59 to 1.62 Å", "spin_on_each_atom": {"HSE06": 0.016, "DD-PBE0": 0.011, "r²SCAN": 0.026, "PBEsol": 0.045}, "spin_in_its_sphere_in_HSE06": {"p": 0.016}, "isotropic_a_MHz": {"HSE06": -2.23, "DD-PBE0": -2.62, "r²SCAN": -3.51, "PBEsol": -1.43}, "core's_part_of_a_in_HSE06_MHz": 2.6, "axial_b_MHz": {"HSE06": -3.56, "DD-PBE0": -2.61, "r²SCAN": -5.22, "PBEsol": -7.89}, "principal_values_in_HSE06_MHz": [-9.34, 1.54, 1.12], "axis_of_b_in_HSE06": "-0.49 -0.28 0.83", "quadrupole_coupling_eQVzz/h_MHz": {"HSE06": -4.88, "DD-PBE0": -5.03, "r²SCAN": -4.54, "PBEsol": -4.35}, "η_in_HSE06": 0.32}, {"nucleus": "²⁹Si", "count": 1, "place_Å": "3.50 -1.50 -4.12", "from_the_nearest_atom_with_the_most_spin_Å": 3.78, "neighbours": "4 O at 1.60 to 1.62 Å", "spin_on_each_atom": {"HSE06": 0.0, "DD-PBE0": 0.0, "r²SCAN": 0.0, "PBEsol": 0.001}, "spin_in_its_sphere_in_HSE06": {"d": 0.001}, "isotropic_a_MHz": {"HSE06": 2.45, "DD-PBE0": 1.77, "r²SCAN": 3.92, "PBEsol": 4.93}, "axial_b_MHz": {"HSE06": -0.36, "DD-PBE0": -0.32, "r²SCAN": -0.36, "PBEsol": -0.42}, "principal_values_in_HSE06_MHz": [2.95, 2.68, 1.73], "axis_of_b_in_HSE06": "-0.49 0.75 0.44"}], "agreement_between_methods": {"about": "Each is against HSE06. The overlap is 1 − Σ|s − s′|/Σ(|s| + |s′|) over all atoms, and is 1 where their spins are the same. The counts and the mean are over the shells above that have a principal value of 5 MHz or more in HSE06, and the mean is of the changes' sizes, in the principal value whose axis lies nearest to that of HSE06's largest.", "DD-PBE0": {"overlap_of_the_atoms'_spins": 0.97, "shells_with_the_same_sign_of_a": "4 of 4", "same_strongest_shell": true, "mean_change_in_the_largest_principal_value_percent": 9}, "r²SCAN": {"overlap_of_the_atoms'_spins": 0.96, "shells_with_the_same_sign_of_a": "4 of 4", "same_strongest_shell": true, "mean_change_in_the_largest_principal_value_percent": 24}, "PBEsol": {"overlap_of_the_atoms'_spins": 0.87, "shells_with_the_same_sign_of_a": "4 of 4", "same_strongest_shell": true, "mean_change_in_the_largest_principal_value_percent": 33}}, "host_crystal": {"space_group": "P3_221", "primitive_cell_Å": ["4.9192 0.0000 0.0000", "-2.4596 4.2602 0.0000", "0.0000 0.0000 5.4160"], "supercell_matrix": [[-2, 1, 0], [-2, -3, 0], [2, 1, 2]], "nearest_image_Å": 13}, "run_times": ["a rough start in PBEsol or PBEsol+U, an HSE06 relaxation, and the couplings in HSE06 and then in the three other methods, in VASP (145 atoms): 3,771 s on 16 vCPUs (AMD EPYC)."]}